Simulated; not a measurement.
{"formula": "CuGeAsTe", "space_group": "R3m", "property": "surface energy and work function", "of": {"face": "(1 0 -1 1)", "terminations": ["half a plane of Cu, with Te at 1.30 Å beneath it as cut", "half a plane of Cu, with As at 0.41 Å beneath it as cut"]}, "method": {"name": "r²SCAN+rVV10 on a slab", "program": "dft", "known_error": "In our r²SCAN tests, work functions were 0.2 eV too low on average and up to 0.7 (37 faces of 16 crystals), and five elements' mean surface energies within 21% of measurement; compounds' are untested."}, "notes": ["The surface stress is rough: in our test on one face of a metal, it went from 0.8 to 1.9 N/m with the mesh and the thickness.", "The cut leaves half of one plane on each side, and a face that ends in a whole plane can have very different values.", "The cut breaks 5.4 Cu–Te (2.49 Å), 3.6 Ge–As (2.55 Å) and 1.8 Cu–As (2.34 Å) bonds per nm², for the two new faces together.", "The slab's two sides differ, so its energy and stress are their means, and any pair of numbers is in the order of the terminations.", "The slab is bare and stoichiometric. A learned potential (PET-OMat) chose its cut and starting positions, from which r²SCAN+rVV10 relaxed it, with its middle held. A reconstruction may have been missed, and no other thickness was tried.", "The values leave out spin–orbit coupling."], "caution": "Some of these results are doubtful; see the notes after them.", "values": {"mean_surface_energy_J_per_m2": 0.59, "work_function_eV": [5.25, 5.11], "mean_tensile_surface_stress_averaged_over_directions_N_per_m": 1.4, "outer_atoms_move_out_from_slab_middle_A": [{"Cu": -2.11}, {"Cu": -1.5}]}, "structure": {"cell": {"a": 4.093, "c": 20.027}, "sites": [["Cu", "3a", 0, 0, 0], ["Ge", "3a", 0, 0, 0.4977], ["As", "3a", 0, 0, 0.1166], ["Te", "3a", 0, 0, 0.6277]], "relaxed_in": "r²SCAN+rVV10", "starting_structure": "a calculated one from the Alexandria database", "slab": {"atoms": 32, "thickness_A": 14.0, "surface_cell": {"a": 7.08, "b": 8.19, "gamma": 73.2}}}, "ground_state": {"method": "r²SCAN+rVV10", "program": "dft", "energy_above_hull_meV_per_atom": 50, "magnetic_order": "none"}, "notes_on_the_results": {"notes": ["Relaxing forms new Cu–Cu bonds of 2.40 Å.", "It moves Cu atoms by up to 2.1 Å, so the values are of a face that has rearranged, and may no longer end as it was cut."]}, "run_times": {"this_property": ["The learned potential PET-OMat, first guess at the structure, which DFT may not use (4 atoms): 9 s on 4 vCPUs (AMD EPYC).", "The learned potential PET-OMat, screening and relaxations of candidate slabs, 3 runs (at most 112 atoms): from 25 s (1 face) to 2.1 min (12 faces) on 16 vCPUs (AMD EPYC), summing to 3.3 min.", "r²SCAN+rVV10 relaxation in a fixed cell, 2 runs (cell with vacuum, 5 steps): 15 s (8 atoms, 81 k-points) and 6.0 min (20 atoms, 54 k-points) on 4 vCPUs (Intel Xeon).", "r²SCAN+rVV10 single point, 4 runs: from 11 s (8 atoms, 196 k-points, cell with vacuum) to 6.6 min (20 atoms, 112 k-points, cell with vacuum) on 4 vCPUs, summing to 8.2 min.", "r²SCAN+rVV10 relaxation in a fixed cell (32 atoms, 30 k-points, cell with vacuum, 7 steps): 2.0 min on 16 vCPUs (AMD EPYC).", "r²SCAN+rVV10 single point, 2 runs: 44 s (8 atoms, 1,064 k-points) and 87 s (32 atoms, 56 k-points, cell with vacuum) on 16 vCPUs (AMD EPYC).", "Together these used 3.0 vCPU-hours.", "These runs were for 3 cuts of its faces together."]}}